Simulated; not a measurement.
{"formula": "Zn6InGa2", "space_group": "P4/mmm", "property": "relaxed structure and formation energy", "method": {"name": "r²SCAN", "program": "dft", "known_error": "On alloys and other crystals with few anions or none in our tests, it missed measured formation enthalpies by 0.05 eV per atom and volumes by 1.5% on average. Its competing phases and elements may have used any of our builds. Put on one zero, their energies agreed within 0.13 meV per atom in nine of ten, but about one magnetic run in fifty ended in another state."}, "notes": ["A learned potential took the relaxation's first steps, and DFT finished it. No distortion of lower symmetry was looked for, except any that an order of spins or orbitals brings, so the crystal may be unstable against one.", "The hull is built from a list of measured and predicted phases of these elements, in the same method. Most of those were relaxed by a learned potential and then loosely by DFT, which in a few left the potential's cell as it was.", "The states at the Fermi level are averaged over about 0.1 eV.", "A label such as Zn1 counts that element's sites, in the structure's order.", "The formation energy is relative to hcp Zn, tetragonal In and α-Ga.", "Our list of phases has no other structure of this formula, so none was compared."], "values": {"formation_energy_eV_per_atom": 0.058, "energy_above_hull_meV_per_atom": 60, "cohesive_energy_eV_per_atom": 1.82, "band_gap_eV": 0.0, "states_at_fermi_level_per_eV_per_atom": 0.28, "unenhanced_sommerfeld_coefficient_mJ_per_K2_per_mol_of_atoms": 0.65, "density_g_per_cm3": 7.11, "volume_Å3_per_atom": 16.79, "magnetic_order": "none", "dimensions_of_bonding": 3, "is_polar": false, "nearest_neighbours_Å": {"Ga–Ga": 2.57, "Zn–Ga": 2.61, "Zn–Zn": 2.7, "In–Ga": 3.08}, "neighbours": {"Zn1": "12 Zn (8 at 2.70 and 4 at 2.80 Å) [cuboctahedron]", "Zn2": "12 Zn (8 at 2.70 and 4 at 2.80 Å) [cuboctahedron]", "Zn3": "2 Ga at 2.61 Å and 8 Zn (4 at 2.70 and 4 at 2.80 Å)", "In": "8 Ga at 3.08 Å", "Ga": "1 Ga at 2.57 Å, 4 Zn at 2.61 Å and 4 In at 3.08 Å"}, "shortest_distances_of_other_pairs_Å": {"Zn–In": 3.58, "In–In": 3.96}, "lowest_mixture_of_other_formulas": [{"formula": "Zn", "share_of_atoms": 0.611}, {"formula": "Ga", "share_of_atoms": 0.222}, {"formula": "ZnIn2", "space_group": "Fm-3m", "share_of_atoms": 0.167, "formation_energy_eV_per_atom": -0.011, "structure_is_from": "Alexandria"}], "energy_above_that_mixture_meV_per_atom": 60}, "structure": {"cell": {"a": 3.959, "c": 9.639}, "sites": [["Zn", "1a", 0, 0, 0], ["Zn", "1c", 0.5, 0.5, 0], ["Zn", "4i", 0, 0.5, 0.1899], ["In", "1b", 0, 0, 0.5], ["Ga", "2h", 0.5, 0.5, 0.3665]], "relaxed_in": "r²SCAN", "before_relaxation": {"source": "a calculated one from the Alexandria database", "space_group": "P4/mmm", "cell": {"a": 4.092, "c": 9.524}, "sites": [["Zn", "1a", 0, 0, 0], ["Zn", "1c", 0.5, 0.5, 0], ["Zn", "4i", 0, 0.5, 0.1918], ["In", "1b", 0, 0, 0.5], ["Ga", "2h", 0.5, 0.5, 0.3656]]}}, "notes_on_the_results": {"notes": ["No lower state came from starting with parallel spins."]}, "run_times": {"relaxation_and_ground_state": ["The learned potential PET-MAD, first guess at the structure, which DFT may not use (9 atoms): 11 s on 4 vCPUs (AMD EPYC).", "r²SCAN single point, 4 runs (9 atoms): from 8 s (256 k-points, light settings) to 13 s (256 k-points, spin-polarised, light settings) on 4 vCPUs (AMD EPYC), summing to 44 s.", "r²SCAN relaxation, 2 runs (9 atoms, 256 k-points): 17 s (4 steps) and 18 s (6 steps) on 4 vCPUs (AMD EPYC).", "r²SCAN relaxation (9 atoms, 588 k-points, 7 steps): 16 s on 16 vCPUs (AMD EPYC).", "r²SCAN single point with band energies (9 atoms, 294 k-points, bands at 156 k-points): 9 s on 16 vCPUs (AMD EPYC).", "Together these used 13 vCPU-minutes."]}}